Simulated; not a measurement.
{"formula": "Ba2GdInS5", "space_group": "Cmc2_1", "property": "electric field gradients and quadrupole couplings", "method": {"name": "r²SCAN+rVV10", "program": "dft", "known_error": "In our tests on 74 crystals, none a known magnet or with a U, 83 quadrupole couplings lay typically 10% from the measured ones, but small ones can be far off, and in four salts with nearly degenerate d orbitals Fe's Mössbauer splittings were mostly 1.6 to 3 times too large."}, "notes": ["The gradients are for atoms at rest. Vzz is the tensor's principal value of largest size. A coupling is the size of eQVzz/h, for the isotope's tabulated quadrupole moment Q (Stone, IAEA, INDC(NDS)-0833, 2021). A site's number counts its element's sites in the structure's order.", "Spin–orbit coupling is left out, which can move the gradients at and beside Gd and In. In our tests it moved some heavy elements' by next to nothing, and Bi's in Bi₂Se₃ by over half.", "The gradient at Gd is less sure than the known error says: in our tests on three metals, Gd's was 0.4 to 1.6 times the measured one.", "The gradients are those of the magnetic state, whose order, uneven filling of the orbitals or slight distortion can give a site a gradient or an asymmetry that the structure's symmetry forbids. Where it makes a site's atoms differ, the largest is given. An NQR line leaves out the hyperfine field of that order, which would split it.", "The remaining notes are on the crystal's structure and ground state.", "The gap in r²SCAN+rVV10 is typically 20 to 30% too narrow, by our tests.", "r²SCAN+rVV10 can choose the wrong magnetic order, or give one to a crystal that really has none."], "caution": "Some of these results are doubtful; see the notes after them.", "values": {"sites": {"Ba1": {"Vzz_1e21_V_per_m2": -7.01, "asymmetry": 0.2, "isotope": "137Ba", "quadrupole_coupling_size_MHz": 40.0, "highest_NQR_line_MHz": 20.1}, "Ba2": {"Vzz_1e21_V_per_m2": -3.76, "asymmetry": 0.55, "isotope": "137Ba", "quadrupole_coupling_size_MHz": 21.5, "highest_NQR_line_MHz": 11.3}, "Gd": {"Vzz_1e21_V_per_m2": -4.63, "asymmetry": 0.88, "isotope": "155Gd", "quadrupole_coupling_size_MHz": 142, "highest_NQR_line_MHz": 79.8}, "In": {"Vzz_1e21_V_per_m2": 11.6, "asymmetry": 0.76, "Vzz_axis": "towards a neighbouring S", "isotope": "115In", "quadrupole_coupling_size_MHz": 217, "highest_NQR_line_MHz": 34.3}, "S1": {"Vzz_1e21_V_per_m2": 9.17, "asymmetry": 0.95, "isotope": "33S", "quadrupole_coupling_size_MHz": 15.4, "highest_NQR_line_MHz": 8.78}, "S2": {"Vzz_1e21_V_per_m2": 1.09, "asymmetry": 0.53, "isotope": "33S", "quadrupole_coupling_size_MHz": 1.83, "highest_NQR_line_MHz": 0.955}, "S3": {"Vzz_1e21_V_per_m2": 5.8, "asymmetry": 0.32, "isotope": "33S", "quadrupole_coupling_size_MHz": 9.73, "highest_NQR_line_MHz": 4.95}, "S4": {"Vzz_1e21_V_per_m2": 1.27, "asymmetry": 0.25, "isotope": "33S", "quadrupole_coupling_size_MHz": 2.14, "highest_NQR_line_MHz": 1.08}, "S5": {"Vzz_1e21_V_per_m2": 11.8, "asymmetry": 0.04, "isotope": "33S", "quadrupole_coupling_size_MHz": 19.8, "highest_NQR_line_MHz": 9.89}}}, "structure": {"cell": {"a": 4.141, "b": 18.016, "c": 12.88}, "sites": [["Ba", "4a", 0, 0.1145, 0], ["Ba", "4a", 0, 0.1336, 0.3705], ["Gd", "4a", 0, 0.2121, 0.6651], ["In", "4a", 0, 0.4521, 0.2412], ["S", "4a", 0, 0.0497, 0.6329], ["S", "4a", 0, 0.2892, 0.0259], ["S", "4a", 0, 0.3163, 0.3105], ["S", "4a", 0, 0.359, 0.6823], ["S", "4a", 0, 0.4942, 0.912]], "relaxed_in": "r²SCAN+rVV10", "starting_structure": "a guess, made by putting other elements into a known structure and scaling its cell"}, "ground_state": {"method": "r²SCAN+rVV10", "program": "dft", "energy_above_hull_meV_per_atom": 6, "magnetic_order": "antiferromagnetic"}, "notes_on_the_results": {"notes": ["By Löwdin's projections, In's p orbital along the axis of Vzz holds 0.49 electrons, and the two across it 0.54 each on average. These counts move charge from anions to cations, so they compare only between sites with like neighbours, and to about 0.03 electron. In our tests an imbalance of under 0.2 electron followed the gradient poorly.", "Where the asymmetry is near 1, Vzz's sign and axis say little."]}, "run_times": {"this_property": ["r²SCAN+rVV10 single point with electric field gradients (36 atoms, 40 k-points, spin-polarised): 2.2 min on 16 vCPUs (Intel Xeon).", "r²SCAN+rVV10 single point (36 atoms, 40 k-points, spin-polarised): 2.2 min on 16 vCPUs (Intel Xeon).", "Together these used 71 vCPU-minutes."]}}